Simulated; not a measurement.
{"series": "Capture at the (-1/-2) level of v_Zn in wurtzite ZnO, alone and with a neighbouring defect", "what_changes": "the neighbour", "about": "These values are gathered from the members' own records, and the series may have further members that aren't given here. A pair of members is compared in the methods that have both. The methods disagree on it if two put it in opposite orders, each by more than any stated margin, and it's otherwise too close to tell if one is within that margin. Signs are counted likewise. A percentage is null where the mean size is within the margin. Agreement between methods doesn't show that they're right.", "quantities": [{"quantity": "the level above the valence band, in eV", "methods_and_checks": ["DFT, in supercells of 120 to 224 sites, with the screened hybrid HSE06, r²SCAN with 1/ε∞ of exact exchange (DD-r²SCAN), the middle-range hybrid HISS and plain r²SCAN. Each has its own band edges and its own curves, along the line between the two charges' minima. A small v is a vacancy. HSE06's levels passed their lab check, missing 55 measured ones, mostly in Si, Ge and GaN, by 0.13 eV on average (10% of the gap), while HISS's and r²SCAN's failed it. HSE06's differences within a host missed by 0.14 eV, nearly their own mean size, its only three in oxides were about 0.4 eV too shallow, and no gate oxide or silicon nitride was checked."], "members": [{"member": "v_Zn", "note": "Its own record has further notes.", "HSE06": 1.1, "DD-r²SCAN": 1.61, "HISS": 1.62, "r²SCAN": 0.58}, {"member": "v_Zn–v_Zn", "note": "-2 is never the stable charge. Its own record has further notes.", "HSE06": 1.74, "DD-r²SCAN": 2.16, "HISS": 2.19, "r²SCAN": 0.76}, {"member": "Li_Zn–v_Zn", "note": "-1 is never the stable charge.", "HSE06": 1.08, "DD-r²SCAN": 1.59, "HISS": 1.6}, {"member": "N_O–v_Zn", "note": "-1 is never the stable charge. Its own record has further notes.", "HSE06": 1.44, "DD-r²SCAN": 1.91, "HISS": 1.96, "r²SCAN": 0.73}, {"member": "Mg_Zn–v_Zn", "HSE06": 1.09, "DD-r²SCAN": 1.6, "HISS": 1.62, "r²SCAN": 0.57}, {"member": "S_O–v_Zn", "note": "-1 is never the stable charge.", "HSE06": 1.49, "DD-r²SCAN": 1.86, "HISS": 1.92, "r²SCAN": 0.85}, {"member": "Cu_Zn–v_Zn", "note": "Its own record has further notes.", "DD-r²SCAN": 1.51, "HISS": 1.48, "r²SCAN": 0.85}, {"member": "Ag_Zn–v_Zn", "note": "Its own record has further notes.", "HSE06": 1.21, "DD-r²SCAN": 1.45, "HISS": 1.36, "r²SCAN": 0.72}]}, {"quantity": "the mean of the two charges' relaxation energies, in eV", "methods_and_checks": ["DFT, in supercells of 120 to 224 sites, with the screened hybrid HSE06, r²SCAN with 1/ε∞ of exact exchange (DD-r²SCAN), the middle-range hybrid HISS and plain r²SCAN. Each has its own band edges and its own curves, along the line between the two charges' minima. A small v is a vacancy. These missed their lab check: 20 in HSE06, mostly in GaN, were too large by 0.17 eV on average (53% of their mean), as an offset and not a factor, though changes within a host were good to 28%."], "members": [{"member": "v_Zn", "note": "Its own record has further notes.", "HSE06": 0.7, "DD-r²SCAN": 0.86, "HISS": 1.0}, {"member": "v_Zn–v_Zn", "note": "-2 is never the stable charge. Its own record has further notes. r²SCAN's rests on an extended curve.", "HSE06": 1.33, "DD-r²SCAN": 1.43, "HISS": 1.6}, {"member": "Li_Zn–v_Zn", "note": "-1 is never the stable charge.", "HSE06": 0.72, "DD-r²SCAN": 0.88, "HISS": 1.01}, {"member": "N_O–v_Zn", "note": "-1 is never the stable charge. Its own record has further notes.", "HSE06": 0.79, "DD-r²SCAN": 0.91, "HISS": 1.07, "r²SCAN": 0.35}, {"member": "Mg_Zn–v_Zn", "HSE06": 0.7, "DD-r²SCAN": 0.86, "HISS": 1.0}, {"member": "S_O–v_Zn", "note": "-1 is never the stable charge.", "HSE06": 0.63, "DD-r²SCAN": 0.69, "HISS": 0.8, "r²SCAN": 0.42}, {"member": "Cu_Zn–v_Zn", "note": "Its own record has further notes.", "HSE06": 0.63, "DD-r²SCAN": 0.75, "HISS": 0.93, "r²SCAN": 0.41}, {"member": "Ag_Zn–v_Zn", "note": "Its own record has further notes.", "HSE06": 0.63, "DD-r²SCAN": 0.67, "HISS": 0.77, "r²SCAN": 0.4}]}, {"quantity": "the classical barrier to capturing an electron, in eV, where the level is in the gap and the curves give one under 2.5", "methods_and_checks": ["DFT, in supercells of 120 to 224 sites, with the screened hybrid HSE06, r²SCAN with 1/ε∞ of exact exchange (DD-r²SCAN), the middle-range hybrid HISS and plain r²SCAN. Each has its own band edges and its own curves, along the line between the two charges' minima. A small v is a vacancy. These missed their lab check: half of 16 in HSE06 were 0.12 to 2.3 eV where the measured activation energy is under 0.09, so a high one doesn't show that the real capture is slow."], "members": [{"member": "v_Zn", "note": "Its own record has further notes.", "HSE06": 0.08}, {"member": "v_Zn–v_Zn", "note": "-2 is never the stable charge. Its own record has further notes.", "HSE06": 0.09, "DD-r²SCAN": 0.03, "HISS": 0.02, "r²SCAN": 0.06}, {"member": "Li_Zn–v_Zn", "note": "-1 is never the stable charge. HSE06's rests on an extended curve.", "HSE06": 0.09}, {"member": "N_O–v_Zn", "note": "-1 is never the stable charge. Its own record has further notes.", "HSE06": 0.01, "DD-r²SCAN": 0.03, "HISS": 0.01, "r²SCAN": 0.01}, {"member": "Mg_Zn–v_Zn", "HSE06": 0.08}, {"member": "S_O–v_Zn", "note": "-1 is never the stable charge.", "HSE06": 0.05, "r²SCAN": 0.0}, {"member": "Cu_Zn–v_Zn", "note": "Its own record has further notes.", "r²SCAN": 0.0}, {"member": "Ag_Zn–v_Zn", "note": "Its own record has further notes.", "r²SCAN": 0.01}]}, {"quantity": "the classical barrier to capturing a hole, in eV, where the level is in the gap and the curves give one under 2.5", "methods_and_checks": ["DFT, in supercells of 120 to 224 sites, with the screened hybrid HSE06, r²SCAN with 1/ε∞ of exact exchange (DD-r²SCAN), the middle-range hybrid HISS and plain r²SCAN. Each has its own band edges and its own curves, along the line between the two charges' minima. A small v is a vacancy. These missed their lab check: half of 16 in HSE06 were 0.12 to 2.3 eV where the measured activation energy is under 0.09, so a high one doesn't show that the real capture is slow."], "members": [{"member": "v_Zn", "note": "Its own record has further notes. HSE06's, DD-r²SCAN's, HISS's and r²SCAN's rest on an extended curve."}, {"member": "v_Zn–v_Zn", "note": "-2 is never the stable charge. Its own record has further notes. HSE06's, DD-r²SCAN's, HISS's and r²SCAN's rest on an extended curve.", "HSE06": 0.05, "r²SCAN": 0.01}, {"member": "Li_Zn–v_Zn", "note": "-1 is never the stable charge. HSE06's, HISS's and r²SCAN's rest on an extended curve.", "r²SCAN": 0.07}, {"member": "N_O–v_Zn", "note": "-1 is never the stable charge. Its own record has further notes. HSE06's, DD-r²SCAN's, HISS's and r²SCAN's rest on an extended curve."}, {"member": "Mg_Zn–v_Zn", "note": "HSE06's is 0.2 to 0.3, by where the extension begins. HISS's and r²SCAN's rest on an extended curve."}, {"member": "S_O–v_Zn", "note": "-1 is never the stable charge. DD-r²SCAN's, HISS's and r²SCAN's rest on an extended curve."}, {"member": "Cu_Zn–v_Zn", "note": "Its own record has further notes. HSE06's, DD-r²SCAN's, HISS's and r²SCAN's rest on an extended curve."}, {"member": "Ag_Zn–v_Zn", "note": "Its own record has further notes. DD-r²SCAN's and r²SCAN's rest on an extended curve."}]}]}